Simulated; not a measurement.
{"formula": "In0.938Mo0.062N", "space_group": "P6_3mc", "property": "random alloy", "of": {"alloy": "In1-xMoxN", "x": 0.062}, "method": {"name": "r²SCAN on a special quasirandom cell of 64 atoms, at 0 K and without the entropy of mixing", "program": "The DFT code, and icet 4.0 for the arrangement", "known_error": "We have no test on such alloys, and in our tests on eight alloys of two metals, the mixing energy missed the measured or fitted one by 17 meV per atom on average, and by 48 in Cu–Au."}, "notes": ["In our tests two codes' mixing energies differed by up to 1.3 meV per atom, which here would be 0.04 eV in the interaction parameter.", "In our tests on metals, r²SCAN made strong magnets' moments 14% too large on average, and gave moments to many that have no magnetic order, which can also shift a mixing energy.", "Without a U, r²SCAN's gap in a compound with moments on an open d shell can be several times too narrow, or missing.", "The cell holds only 2 Mo atoms, so it is a rough stand-in for a random alloy.", "The distances are means over each shared site's 4 nearest atoms.", "The formation energy is relative to tetragonal In, bcc Mo and N₂ molecules.", "Our list of phases has no other structure of this formula, so none was compared."], "caution": "Some of these results are doubtful; see the notes after them.", "values": {"mixing_energy_meV_per_atom": 31.4, "interaction_parameter_eV_per_shared_site": 1.073, "formation_energy_eV_per_atom": -0.076, "net_spin_moment_μB_per_atom": 0.06, "mean_sizes_of_spin_moments_in_atomic_spheres_μB": {"Mo": 0.95}, "density_g_per_cm3": 6.81, "volume_Å3_per_atom": 15.57, "volume_above_vegards_law_percent": 1.4, "mean_nearest_neighbour_distances_Å": {"In–N": 2.17, "Mo–N": 2.01}}, "structure": {"cell": {"a": 3.543, "c": 5.729}, "sites": [[{"In": 0.938, "Mo": 0.062}, "2b", "1/3", "2/3", 0], ["N", "2b", "1/3", "2/3", 0.3787]], "relaxed_in": "r²SCAN", "starting_structure": "one between the relaxed InN and MoN, both begun in the structure of InN, which is a measured one from the Crystallography Open Database"}, "ground_state": {"method": "r²SCAN", "program": "dft", "energy_above_hull_meV_per_atom": 57}, "notes_on_the_results": {"notes": ["The cell has no gap in r²SCAN, so HSE06 wasn't run.", "MoN keeps this space group, but differs much from InN in its atoms' places or its cell's shape, and the mixing energy and Vegard's law are taken from that form.", "Among measured and predicted phases the hull is of InN (P6_3mc), Mo5N6 (P6_3/mcm) and In, and lies 26 meV per atom below those end members.", "The mixing energy takes the end members on their usual meshes, and would be 31.3 meV per atom with them on the cell's own k-points. In our tests on small cells of metals, the k-points left errors of up to 4 meV per atom in the mixing energy.", "Neither end member was found to have moments, and the cell was started with parallel spins on Mo. Another cell, which was started without spin, gave a mixing energy of 50.6 meV per atom, at x = 0.0625. No other start was tried, so a lower state may exist.", "The structure is the supercell's average, in InN's symmetry, and the atoms lie up to 0.19 Å from its sites. A learned potential took the relaxation's first steps, and DFT finished it."]}, "run_times": {"this_property": ["r²SCAN single point, 13 runs: from 3 s (4 atoms, 600 k-points, light settings) to 17 s (8 atoms, 432 k-points, spin-polarised, light settings) on 4 vCPUs (AMD EPYC), summing to 1.8 min.", "r²SCAN single point, 6 runs: from 14 s (4 atoms, 2,880 k-points) to 11 min (64 atoms, 180 k-points, spin-polarised) on 16 vCPUs (AMD EPYC), summing to 19 min.", "r²SCAN relaxation, 6 runs (4 atoms): from 6 s (405 k-points, 5 steps) to 19 s (864 k-points, spin-polarised, 9 steps) on 4 vCPUs (AMD EPYC), summing to 79 s.", "r²SCAN relaxation, 4 runs: from 8 s (4 atoms, 4,332 k-points, 3 steps) to 5.2 min (64 atoms, 48 k-points, spin-polarised, 5 steps) on 16 vCPUs (AMD EPYC), summing to 7.7 min.", "r²SCAN single point with band energies, 3 runs (4 atoms): from 3 s (847 k-points, bands at 3 k-points) to 8 s (1,183 k-points, bands at 330 k-points) on 4 vCPUs (AMD EPYC), summing to 17 s.", "The learned potential PET-MAD, first guess at the structure, which DFT may not use (4 atoms): 13 s on 4 vCPUs (AMD EPYC).", "The learned potential PET-OMat, relaxations of the shaken end members, with the choice of their supercell (64 atoms): 37 s on 4 vCPUs (AMD EPYC).", "icet and the learned potential PET-OMat, search for a special quasirandom structure, and its relaxation to start DFT from (64 atoms): 26 s on 4 vCPUs (AMD EPYC).", "r²SCAN relaxation, unconverged, 3 runs (64 atoms, 48 k-points, 6 steps): 5.5 to 6.6 min each on 16 vCPUs, summing to 18 min.", "Together these used 12 vCPU-hours.", "Its runs, timed or not, include those on its pure end members."]}}